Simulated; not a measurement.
{"step": "N–H + H′₂ → N–H′ + HH′, on a path that also includes another move of the atoms", "site": "a dangling bond on N, backed by three Ga", "place": "1.1 Å into the GaN from interface 2, the N face, (000-1), of GaN under HfO₂", "stack": "HfO₂ on GaN(0001)", "model": "The clean cell has 263 atoms and is 11.5 × 11.5 Å in the plane. It repeats 13 Å of GaN and 10 Å of amorphous HfO₂, with no vacuum. The cell is a periodic stack of 13 Å of GaN(0001), at its own r²SCAN lattice in the plane, and 10 Å of amorphous HfO₂, of about 9.7 g/cm³. The channel's two faces have 14 Ga–O, 12 N–Hf, 3 N–H and 1 Ga–H bonds. The film has just enough oxygen to close every shell. The learned potentials NEP89 and PET-MAD melted the film and cooled it over about 110 ps, with restraints that kept the faces' chosen bonds, the layers and a small dipole, and kept it from crystallising. It was chosen from several such quenches for a clean gap and a weak field in the channel, in r²SCAN. r²SCAN made and undid 12 defects in it, to let it settle, and relaxed its atoms and its period. A real interface has many local structures, and this is only one model.", "method": "Plane-wave PAW DFT in our DFT code, with waves that fade out about a cutoff of 510 eV and end at 561, the one k-point (¼, ¼, ¼) and 0.01 eV of Gaussian smearing. A model of springs sketched routes for this step, with its possible partners and the sides from which they meet. PET-MAD and another learned potential followed those, and proposed 2 routes. The meta-GGA r²SCAN took a single point at each one's top, and relaxed the ends of each, with all atoms free in a fixed lattice. It ran a climbing-image nudged elastic band of five inner images on 1 of them. The screened hybrid HSE06 then relaxed that route's ends and band again. The values in the double range-separated hybrid HISS are single points on HSE06's structures. The values in r²SCAN+rVV10 and the GGA RPBE are single points on r²SCAN's structures. The periodic images of each stage's fitted dipole are removed by this study's own model of layered dielectrics. Every functional's start, top and end were solved with a search for lower electronic states. This is one step at one site of one model, and another mechanism can be lower. The energies have no vibrations, tunnelling or temperature.", "known_errors": "Against 10 measured activation energies of H₂'s reaction with dangling bonds and of the H's loss, with zero-point terms, HSE06 was 0.35 eV off on average (16% of their size). That missed our marks, but beat predicting no change between like cases. The others' mean misses were: HISS 0.36 eV (17%), r²SCAN 0.39 eV (18%). At the Si and Ge of a channel, its barriers counted from H₂ in the gas were on average 0.33 eV too low (21%), and its energies to free an H atom 0.48 eV too high (18%). Some of the measured barriers count from H₂ dissolved in the oxide, which could move that first error by 0.1 eV (6%) either way. Those are all in Si, SiGe, SiC or SiO₂, and no other material's, passivant's or step's energy was checked. In 162 cases drawn at random, a wider search from another seed found a top over 0.1 eV lower in r²SCAN for 11, by up to 1.05 eV (65% of its barrier). In 124 cases, VASP's r²SCAN barrier on the same structures differed by 0.01 eV on average (0.9%).", "notes": ["In HSE06 the band stopped short, with forces of up to 0.31 eV/Å on it and 0.01 on its top.", "In HSE06 the path passes a well of at least 0.78 eV, so it is more than one step, and only one of its tops was climbed.", "In r²SCAN the band stopped short, with forces of up to 0.06 eV/Å on it and 0.01 on its top.", "In r²SCAN the path passes a well of at least 2.30 eV, so it is more than one step, and only one of its tops was climbed.", "In r²SCAN the path dips at least 1.09 eV under its start on that side of the top, so the barrier from that dip is higher.", "In HSE06 and HISS the top has an electron in the stack's own bands, or on atoms further from the site. Its energy then may depend on this thin cell, so no barrier or reaction energy uses it.", "In r²SCAN, r²SCAN+rVV10 and RPBE the top is lower with more unpaired spins than the path had, and has that state's energy, without a relaxation of its own."], "conventions": "The reaction energy is the end's less the start's. Each is this route's own local minimum, with the reactants or the products side by side, and their lowest form can lie well under it. Atoms keep their numbers in the clean stack, but for added ones and the site's own H, which follow those, and z runs across the layers. Each near atom is given in one periodic image, so a bond may cross the cell's edge. An IAO charge is an atom's charge in our DFT code's intrinsic atomic orbitals.", "bonds_in_HSE06": {"broken": ["N11–H264", "Hf214–O237", "Hf227–H266", "H265–H266"], "formed": ["N11–H265", "Hf252–H266", "H264–H266"]}, "reaction_energy_eV": {"HSE06": -0.99, "HISS": -1.03, "r²SCAN": -1.0, "r²SCAN+rVV10": -1.01, "RPBE": -1.0}, "paths": {"HSE06": {"note": "These energies are of the electronic state that the band followed. With the atoms unmoved, the search for lower states lowered the top by 0.18 eV. Only the start, top and end were searched.", "distance_along_it_angstrom": [0.0, 4.01, 7.37, 10.18, 13.3, 16.89, 20.87], "uncorrected_energy_eV": [0.0, 1.23, 0.45, 2.75, 1.15, -0.84, -0.99], "lengths_angstrom": {"N11–H264": [1.02, 1.03, 2.47, 3.18, 3.95, 4.18, 5.23], "N11–H265": [2.5, 1.02, 1.02, 1.02, 1.02, 1.02, 1.02], "Hf214–O237": [2.53, 2.42, 3.54, 3.31, 3.42, 3.11, 3.21], "Hf227–H266": [2.21, 3.89, 3.81, 5.71, 6.14, 5.88, 6.62], "Hf252–H266": [5.72, 4.04, 4.29, 2.92, 2.65, 2.0, 2.32], "H264–H266": [1.65, 1.64, 0.75, 1.68, 2.0, 3.46, 0.75], "H265–H266": [0.75, 2.19, 2.19, 3.76, 3.99, 4.2, 5.07]}}, "r²SCAN": {"distance_along_it_angstrom": [0.0, 4.38, 9.72, 13.58, 16.46, 19.91, 23.09], "uncorrected_energy_eV": [0.0, 1.21, -1.09, 1.74, 1.71, 2.48, -1.0], "lengths_angstrom": {"N11–H264": [1.02, 1.03, 2.48, 3.93, 3.93, 3.5, 5.22], "N11–H265": [2.5, 1.02, 1.02, 1.02, 1.02, 1.02, 1.02], "Hf214–O237": [2.51, 2.42, 3.25, 3.14, 2.4, 3.54, 3.18], "Hf227–H266": [2.21, 3.98, 4.48, 6.05, 5.98, 5.94, 6.63], "Hf252–H266": [5.72, 3.99, 3.17, 2.89, 2.66, 2.21, 2.31], "H264–H266": [1.66, 1.55, 0.76, 1.53, 1.93, 1.77, 0.74], "H265–H266": [0.75, 2.4, 2.2, 4.06, 3.92, 4.0, 5.04]}}}, "hydrogen's_vibrations_in_r²SCAN": {"moving_atoms_with_all_others_held": ["H264", "H265", "H266"], "harmonic_modes_per_cm": {"start": [517, 710, 778, 835, 916, 961, 1147, 3328, 4224], "top": ["1234i", 725, 768, 823, 911, 1037, 1242, 3324, 3452], "end": [237, 516, 675, 747, 808, 945, 1044, 3256, 4342]}, "zero_point_energy_to_add_eV": {"barrier": {"H": -0.07, "D": -0.05}, "reverse_barrier": {"H": -0.018, "D": -0.013}, "reaction_energy": {"H": -0.052, "D": -0.037}}}, "electrons_in_HSE06": {"gap of GaN, eV": 3.21, "start": {"iao_charges": {"H264": 0.27, "H265": 0.07, "H266": 0.0, "N11": -0.83}}, "top": {"iao_charges": {"H264": 0.22, "H265": 0.3, "H266": 0.42, "N11": -0.83}, "hirshfeld_spins": {"Hf250": 0.37, "Hf230": -0.21, "H264": -0.15, "O169": -0.11}}, "end": {"iao_charges": {"H264": 0.04, "H265": 0.3, "H266": 0.03, "N11": -0.84}}}, "ends_in_HSE06": {"start": [{"atom": "H264", "bonds_angstrom": {"N11": 1.016}}, {"atom": "H265", "bonds_angstrom": {"H266": 0.749}}, {"atom": "H266", "bonds_angstrom": {"H265": 0.749, "Hf227": 2.213}, "bond_angles_degrees": [89.7]}, {"atom": "N11", "bonds_angstrom": {"H264": 1.016, "Ga25": 1.953, "Ga26": 1.971, "Ga29": 1.977}, "bond_angles_degrees": [96.7, 108.7, 110.8, 111.9, 113.4, 114.0]}], "end": [{"atom": "H264", "bonds_angstrom": {"H266": 0.747}}, {"atom": "H265", "bonds_angstrom": {"N11": 1.022}}, {"atom": "H266", "bonds_angstrom": {"H264": 0.747, "Hf252": 2.32}, "bond_angles_degrees": [82.4]}, {"atom": "N11", "bonds_angstrom": {"H265": 1.022, "Ga26": 1.955, "Ga29": 1.96, "Ga25": 1.972}, "bond_angles_degrees": [97.1, 108.1, 109.7, 112.0, 114.4, 114.7]}]}, "near_atoms_in_HSE06_angstrom": {"start": {"H266": [1.07, 3.42, 2.11], "O169": [0.07, 0.09, 1.58], "H264": [0.33, 2.23, 2.97], "O209": [-0.34, 0.12, -2.16], "O190": [-2.07, 1.51, -0.52], "Hf215": [-1.7, 1.11, 1.36], "O205": [2.18, 0.28, -0.08], "O243": [-2.34, -0.8, 0.93], "Hf252": [-0.83, -1.97, 1.78], "O257": [1.96, -1.93, -1.69], "O182": [-1.79, -2.4, -1.4], "O208": [0.44, -3.1, 0.67], "O251": [-1.08, 3.15, 1.39], "Hf230": [2.18, 0.5, 1.96], "H265": [0.78, 4.04, 2.41], "O225": [2.54, 2.41, 1.35], "Hf263": [0.03, 4.32, -0.06], "Hf214": [-4.14, 1.42, -0.88], "Ga25": [0.05, 0.26, 4.44], "Hf212": [-1.08, -4.19, -0.56], "N11": [0.49, 2.1, 3.97], "O240": [2.28, 4.24, -0.49], "O237": [5.32, 1.64, 0.63], "O258": [1.13, 5.63, 1.24], "Hf227": [2.88, 4.56, 1.55], "Hf170": [-2.13, 4.69, 2.31], "Ga29": [2.34, 2.61, 4.46], "Ga26": [-0.88, 3.37, 4.59], "N40": [0.07, 0.31, 6.41], "N14": [2.74, 4.4, 3.74], "N12": [-0.5, 5.13, 3.83], "Ga30": [1.31, 5.6, 4.4], "N44": [2.28, 2.61, 6.41], "Ga56": [0.52, 2.09, 7.06]}, "top, those over 0.1 Å from the start": {"H266": [0.0, 0.0, 0.0], "O169": [-0.06, -0.05, 0.99], "H264": [0.89, 0.35, 1.38], "O209": [-0.29, 0.11, -2.03], "Hf215": [-1.95, 1.17, 1.5], "O205": [2.68, 0.52, -0.18], "O243": [-2.48, -0.78, 0.99], "Hf252": [-0.99, -2.11, 1.75], "O257": [1.9, -1.91, -1.77], "O208": [0.32, -3.22, 0.69], "Hf230": [3.1, 0.74, 1.96], "H265": [0.54, 2.3, 2.93], "O225": [2.51, 2.69, 1.31], "Hf263": [-0.09, 4.27, 0.0], "Hf214": [-4.04, 1.39, -0.99], "Ga25": [0.14, 0.34, 4.39], "Hf212": [-1.17, -4.25, -0.57], "N11": [0.51, 2.2, 3.94], "O240": [2.53, 4.49, -0.64], "O237": [4.92, 1.65, 1.14], "O258": [1.06, 5.39, 1.27], "Hf227": [2.9, 4.64, 1.64]}, "end, those over 0.1 Å from the start": {"H266": [0.25, -1.5, -0.3], "O169": [0.07, 0.19, 1.65], "H264": [-0.19, -0.9, -0.25], "Hf215": [-1.73, 1.1, 1.46], "O208": [0.51, -3.29, 0.76], "O251": [-0.98, 3.12, 1.45], "Hf230": [2.14, 0.59, 1.96], "H265": [0.4, 2.4, 2.93], "O225": [2.2, 2.55, 1.33], "Hf263": [0.04, 4.22, -0.02], "Hf214": [-4.03, 1.39, -0.94], "O240": [2.59, 4.29, -0.63], "O237": [4.96, 1.76, 1.06], "O258": [1.17, 5.35, 1.26], "Hf227": [2.98, 4.47, 1.57]}}, "run_times": ["r²SCAN relaxation in our DFT code (263 atoms): 176 s on 16 vCPUs (AMD EPYC).", "r²SCAN single point with a search for lower states in our DFT code, 5 runs (263 to 265 atoms): 174 to 1,631 s each on 32 vCPUs (AMD EPYC, Intel Xeon).", "sketches of the reaction's routes from a model of springs: 5 s on 2 vCPUs (AMD EPYC).", "searches for saddles and their ends with a learned potential, and not DFT (265 atoms): 63 s on one shared H100.", "r²SCAN single point in our DFT code, 2 runs (265 atoms): 65 to 70 s each on 16 vCPUs (AMD EPYC).", "r²SCAN relaxation of a reaction's end in our DFT code, 6 runs (265 atoms): 132 to 433 s each on 16 vCPUs (AMD EPYC, Intel Xeon, Intel Xeon 6975P-C, Intel Xeon Platinum 8488C).", "search of the reaction's routes with the learned potential PET-MAD (265 atoms): 602 s on 16 vCPUs (AMD EPYC).", "r²SCAN elastic band in our DFT code (265 atoms): 4,859 s on 32 vCPUs (AMD EPYC).", "HSE06 relaxation in our DFT code (263 atoms): 33 s on one H200.", "HSE06 single point with a search for lower states in our DFT code (263 atoms): 1,140 s on 32 vCPUs (AMD EPYC).", "HSE06 relaxation of a reaction's end in our DFT code, 2 runs (265 atoms): 449 to 683 s each on 32 vCPUs (AMD EPYC, Intel Xeon).", "HSE06 elastic band in our DFT code (265 atoms): 940 s on one H100.", "HSE06 single point with a search for lower states in our DFT code, 4 runs (265 atoms): 60 to 133 s each on one H100.", "HISS single point with a search for lower states in our DFT code, 4 runs (265 atoms): 77 to 152 s each on one H100.", "HISS single point with a search for lower states in our DFT code (263 atoms): 1,463 s on 32 vCPUs (AMD EPYC).", "RPBE single point with a search for lower states in our DFT code, 4 runs (265 atoms): 101 to 551 s each on 32 vCPUs (AMD EPYC).", "RPBE single point with a search for lower states in our DFT code (263 atoms): 13 s on one H100.", "r²SCAN+rVV10 single point with a search for lower states in our DFT code, 4 runs (265 atoms): 120 to 781 s each on 32 vCPUs (AMD EPYC).", "r²SCAN+rVV10 single point with a search for lower states in our DFT code (263 atoms): 14 s on one H100.", "r²SCAN displacements of hydrogen in our DFT code, 3 runs (265 atoms): 820 to 1,991 s each on 16 vCPUs (AMD EPYC, Intel Xeon)."]}